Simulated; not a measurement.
{"formula": "SrNiSb", "space_group": "C2/m", "property": "optical response and colour of a metal", "method": {"name": "r²SCAN+rVV10", "program": "dft", "known_error": "In our tests on 21 metals, its reflectance near 633 nm missed the measured one by 4 percentage points in the median, but by 19 to 28 in copper, TiN and AuAl₂, and in an earlier test by 38 in VN."}, "notes": ["The spectrum is that of independent particles, without local fields or spin–orbit coupling. The free electrons' damping isn't calculated, but taken as 0.1 eV. The transitions between bands are smeared by 0.1 eV, and their lifetimes, which would smooth peaks and dips, are left out.", "A reflectance is a flat surface's at normal incidence, and the colour is that of its mirror reflection in daylight. They and ε are means over polarisations. The film is free-standing and has that mean ε, and the sunlight is AM1.5G. The sphere is far smaller than the wavelength, and a value for a range is a mean over photon energy. The dip is the lowest clear local minimum from 390 to 750 nm, and its place is only rough.", "The lowest plasmon is taken as the first energy at which ε₁ rises through zero with an ε₂ under 2, or under 5 if that zero is sharp. The strongest peak of energy loss can lie far higher. Over 8 eV ε₁ often grazes zero, so the plasmon can be many eV wide, and another zero could have counted. Its energy hasn't been tested against measurement."], "caution": "The crystal's structure or ground state is in some doubt; see the notes after the results.", "structure": {"cell": {"a": 12.327, "b": 4.245, "c": 5.876, "beta": 102.18}, "sites": [["Sr", "4i", 0.1118, 0, 0.2986], ["Ni", "4i", 0.215, 0, 0.8895], ["Sb", "4i", 0.3826, 0, 0.2275]], "relaxed_in": "r²SCAN+rVV10", "starting_structure": "a calculated one from the Alexandria database"}, "values": {"unscreened_plasma_energy_of_free_electrons_eV": 3.1, "least_unscreened_plasma_energy_over_polarisations_eV": 1.41, "polarisation_of_plasmon_and_onset": "in the direction in which the crystal conducts best", "lowest_plasmon_eV": 12.86, "interband_onset_eV": null, "reflectance_percent": {"450 nm": 34, "550 nm": 38, "633 nm": 43, "650 nm": 43}, "permittivity_at_633_nm": {"ε1": 1.3, "ε2": 12}, "dip_in_reflectance": {"wavelength_nm": 400, "reflectance_percent": 28}, "interband_ε2": {"0.5 eV": 25, "0.75 eV": 11, "1 eV": 10, "1.25 eV": 14, "1.5 eV": 12, "2 eV": 11, "3 eV": 6.2, "5 eV": 5.3}, "colour_CIELAB": {"L*": 69, "a*": 1, "b*": 7, "C*": 7}, "sunlight_absorbed_by_an_opaque_piece_percent": 56, "daylight_through_a_10_nm_film_percent": 44, "width_of_hyperbolic_range_eV": 0.44, "absorption_of_a_small_sphere_in_water_um2_per_um3": {"400 to 700 nm": 22, "700 to 1350 nm": 8.5}, "mean_interband_ε2_from_800_to_2500_nm": 13}, "ground_state": {"method": "r²SCAN+rVV10", "program": "dft", "energy_above_hull_meV_per_atom": 81, "magnetic_order": "none"}, "notes_on_the_results": {"notes": ["The free electrons' plasma energy is 3.10 eV (4.0 at 48° from a, 3.3 along b and 1.4 at 35° from c). The plasmon is given for light polarised in the direction in which the crystal conducts best. That polarisation's ε₁ first rises through zero at 1.65 eV, but with an ε₂ of 7.7 that is too damped to count as a plasmon. The lowest zero that is sharp, or has little loss, is the plasmon at 12.86 eV.", "Up to 8 eV, the mean ε₂ of the transitions between bands has local peaks of 13 at 1.3 eV, 8.3 at 4.3 eV and 7.1 at 5.8 eV. For light polarised in the direction in which the crystal conducts best, the ε₂ of the transitions between bands is already over 1 at 0.3 eV, the lowest energy that is looked at, so no onset is given. A clear window, in which it stays under 1 just above the plasmon, is looked for only where the plasmon lies under 5 eV.", "At 633 nm, by axis, ε is −1.7 + 15i along b, 1.2 + 9.5i at 33° from c and 4.4 + 11i at 21° from a. Depending on the polarisation, the reflectance runs from 38 to 51%, a contrast of 14 points by the unrounded values.", "The absorption of a small sphere of it in water has no strong, clear peak between 0.5 and 5 eV, but rises to 53 μm² per μm³ by 5 eV. The sphere's plasmon needs ε₁ near −3.5 and a small ε₂.", "From 0.56 eV to 1.00 eV the crystal is hyperbolic: ε₁ is negative for one polarisation and positive for another, and in both larger in size than ε₂. The loss matters least at 0.68 eV, where ε is −38 + 20i at 48° from a and 8.6 + 3.2i at 36° from c. Its lower end is set by the positive ε₁, and just beyond it ε is 5.1 + 5.4i at 37° from c. Its upper end is set by the negative ε₁, and just beyond it ε is −12 + 12i at 46° from a.", "The remaining notes are on the crystal's structure and ground state.", "Another structure of this formula, one built by analogy with a form of SrPtSb, in space group P-6m2, lies 7 meV per atom below the crystal."]}, "run_times": {"this_property": ["r²SCAN+rVV10 single point with independent-particle optics (6 atoms, 420 k-points, 210-point k-mesh for the optics, 107 bands, k·p interpolation between the k-points): 91 s on 4 vCPUs (AMD EPYC)."]}}